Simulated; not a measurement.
{"formula": "Ag2V4O11", "space_group": "C2/m", "property": "pair of antisites", "of": {"defect": "Ag and V on each other's sites", "charge": 0}, "method": {"name": "r²SCAN supercell, relaxed in a fixed cell", "program": "dft", "known_error": "It wasn't checked against measurement; in our tests larger cells changed it by up to 0.52 eV, and may change it by more where the two atoms aren't neighbours or leave their sites."}, "notes": ["Only the neutral defect was calculated, though in a crystal with a gap a charged one may cost less.", "An element's sites are numbered in the order in which the structure lists them.", "The remaining notes are on the crystal's structure and ground state.", "r²SCAN puts Cu's and Ag's filled d levels too high, so such a compound's gap is typically 0.8 to 1.5 eV too narrow, and can close."], "structure": {"cell": {"a": 15.271, "b": 3.542, "c": 9.449, "beta": 127.24}, "sites": [["Ag", "4i", 0.1172, 0, 0.7261], ["V", "4i", 0.1461, 0, 0.15], ["V", "4i", 0.3663, 0, 0.5776], ["O", "2a", 0, 0, 0], ["O", "4i", 0.1652, 0, 0.4092], ["O", "4i", 0.1782, 0, 0.0172], ["O", "4i", 0.3187, 0, 0.3584], ["O", "4i", 0.3465, 0, 0.7819], ["O", "4i", 0.5005, 0, 0.3119]], "relaxed_in": "r²SCAN", "starting_structure": "a measured one from the Crystallography Open Database"}, "values": {"energy_to_exchange_two_nearby_atoms_eV": null}, "ground_state": {"method": "r²SCAN", "program": "dft", "energy_above_hull_meV_per_atom": 4, "magnetic_order": "none"}, "notes_on_the_results": {"notes": ["Its energy isn't settled. With both atoms back on their own sites, the supercell doesn't return to the crystal's state, but stays 3.01 eV above it. In a supercell of 102 atoms that repeats every 10.1 Å, the calculation gave 2.61 eV for the exchange of Ag–V2 (3.64 Å). Relaxed again without the swap, the supercell stays 3.01 eV above the undistorted crystal, so the swap is set against the undistorted one, with only 0.05 eV taken off for that. A lone swap's energy in this crystal may be very different, so nothing here counts as a value. A learned potential (PET-OMat) gave DFT its first guess."]}, "run_times": {"this_property": ["The learned potential PET-OMat, relaxations of a supercell with an antisite pair (102 atoms, 4 defect positions): 3.6 min on 16 vCPUs (Intel Xeon).", "r²SCAN relaxation in a fixed cell, 5 runs (102 atoms, 8 k-points): from 2.6 min (12 steps) to 4.8 min (19 steps) on 16 vCPUs (Intel Xeon), summing to 18 min.", "r²SCAN single point, 11 runs (102 atoms): from 72 s (8 k-points, spin-polarised) to 5.1 min (36 k-points) on 16 vCPUs (Intel Xeon), summing to 27 min.", "r²SCAN single point, 2 runs (17 atoms): 7 s (48 k-points) and 41 s (216 k-points) on 4 vCPUs.", "Together these used 13 vCPU-hours.", "Its runs, timed or not, include those on the perfect crystal."]}}